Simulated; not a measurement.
{"formula": "BaSrF4", "space_group": "I4_1/amd", "property": "band gap under pressure", "method": {"name": "r²SCAN, from cells of slightly less and more volume with the shape and atoms relaxed, at 0 K", "program": "dft", "known_error": "In our tests of r²SCAN on nine mostly stiff crystals without moments, the gap's dE/d ln V was on average 1.0 eV from the measured one and its dE/dP 7 meV per GPa, though a soft crystal's error per GPa can be many times that."}, "notes": ["The remaining notes are on the crystal's structure and ground state.", "The gap of a halide in r²SCAN is typically 25 to 35% too narrow, by our tests."], "structure": {"origin_choice": 2, "cell": {"a": 6.012, "c": 11.922}, "sites": [["Ba", "4a", 0, 0.75, 0.125], ["Sr", "4b", 0, 0.25, 0.375], ["F", "16f", 0.2665, 0, 0]], "relaxed_in": "r²SCAN", "starting_structure": "a calculated one from the Alexandria database"}, "values": {"gap_slope_with_pressure_meV_per_GPa": 61.7, "gap_slope_with_log_volume_eV": -4.13, "least_direct_gap_slope_with_log_volume_eV": -5.18, "hydrostatic_bulk_modulus_GPa": 66.9}, "ground_state": {"method": "r²SCAN", "program": "dft", "energy_above_hull_meV_per_atom": 14, "band_gap_eV": 7.39, "magnetic_order": "none"}, "notes_on_the_results": {"notes": ["With 2% less and more volume (steps of 0.02 in ln V), and the shape and atoms relaxed, the pressure changes by +1.40 and −1.27 GPa, which is a bulk modulus of 66.9 GPa. Each 1% of volume changes a by 0.32% and c by 0.36%.", "The r²SCAN gap changes by +83 meV when squeezed and by −83 meV when stretched, so dE/d ln V is −4.13 eV and dE/dP is 61.7 meV per GPa.", "The least direct gap changes by +103 meV when squeezed and by −104 meV when stretched, so its dE/d ln V is −5.18 eV and its dE/dP is 77.5 meV per GPa."]}, "run_times": {"this_property": ["r²SCAN relaxation in a fixed cell, 5 runs (12 atoms, 200 k-points): from 7 s (1 step) to 11 s (3 steps) on 16 vCPUs (AMD EPYC), summing to 44 s.", "r²SCAN single point with band energies, 3 runs (12 atoms, 75 k-points, bands at 38 k-points): 13 to 14 s each on 4 vCPUs (AMD EPYC), summing to 40 s.", "Together these used 14 vCPU-minutes."]}}